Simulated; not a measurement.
{"formula": "CoRuIr4", "space_group": "Cmc2_1", "property": "relaxed structure and formation energy", "method": {"name": "r²SCAN", "program": "dft", "known_error": "On magnetic metals in our tests, it missed measured formation enthalpies by 0.08 eV per atom and volumes by 2% on average. Its competing phases and elements may have used any of our builds. Put on one zero, their energies agreed within 0.13 meV per atom in nine of ten, but about one magnetic run in fifty ended in another state."}, "notes": ["A learned potential took the relaxation's first steps, and DFT finished it. No distortion of lower symmetry was looked for, except any that an order of spins or orbitals brings, so the crystal may be unstable against one.", "The values with spin–orbit coupling rest on a further run, with no atom moved and the spins started along c. All the others leave it out.", "The hull is built from a list of measured and predicted phases of these elements, in the same method. Most of those were relaxed by a learned potential and then loosely by DFT, which in a few left the potential's cell as it was.", "In our tests the cohesive energies of 22 transition metals missed by 0.4 eV per atom on average, and a compound carries its elements' errors in proportion.", "The states at the Fermi level are averaged over about 0.1 eV.", "A label such as Ir1 counts that element's sites, in the structure's order.", "The formation energy is relative to ferromagnetic fcc Co (lower in r²SCAN than its usual form), hcp Ru and fcc Ir.", "Our list of phases has no other structure of this formula, so none was compared.", "r²SCAN puts the magnetic metals Cr, Fe and Co too low in energy beside many of their compounds, so one that has been made can seem unstable, most of all where that element is among its competing phases. In our tests, the formation energies of CoSb, Co₂P, Zr₂Co, HfCo₂, FeGe, FeSi and Cr₃Si lay about 0.1 to 0.2 eV per atom above measured ones, but those of Pt's alloys with Cr or Fe (CrPt₃, FePt, FePt₃ and Fe₃Pt) lay about as far below.", "r²SCAN can give a metal moments that are too large, or that the real one lacks, and can choose the wrong order."], "structure": {"cell": {"a": 3.787, "b": 11.379, "c": 7.579}, "sites": [["Co", "4a", 0, 0.1647, 0], ["Ru", "4a", 0, 0.3322, 0.2493], ["Ir", "4a", 0, 0.0018, 0.7503], ["Ir", "4a", 0, 0.1669, 0.5003], ["Ir", "4a", 0, 0.3307, 0.7486], ["Ir", "4a", 0, 0.4984, 0.4989]], "relaxed_in": "r²SCAN", "before_relaxation": {"source": "a calculated one from the Alexandria database", "space_group": "Cmc2_1", "cell": {"a": 3.81, "b": 11.42, "c": 7.637}, "sites": [["Co", "4a", 0, 0.1658, 0], ["Ru", "4a", 0, 0.3317, 0.2503], ["Ir", "4a", 0, 0.0018, 0.7508], ["Ir", "4a", 0, 0.1677, 0.5003], ["Ir", "4a", 0, 0.3307, 0.7488], ["Ir", "4a", 0, 0.4969, 0.4995]]}}, "values": {"formation_energy_eV_per_atom": 0.023, "energy_above_hull_meV_per_atom": 56, "cohesive_energy_eV_per_atom": 6.56, "band_gap_eV": 0.0, "states_at_fermi_level_per_eV_per_atom": 0.86, "unenhanced_sommerfeld_coefficient_mJ_per_K2_per_mol_of_atoms": 2.02, "density_g_per_cm3": 18.89, "volume_Å3_per_atom": 13.61, "magnetic_order": "antiferromagnetic", "kind_of_order_is_decided_in_this_method": true, "net_moment_μB_per_formula_unit": 0.0, "formation_energy_with_spin_orbit_eV_per_atom": 0.015, "band_gap_with_spin_orbit_eV": 0.0, "states_at_fermi_level_with_spin_orbit_per_eV_per_atom": 0.86, "dimensions_of_bonding": 3, "is_polar": true, "nearest_neighbours_Å": {"Co–Ir": 2.65, "Ir–Ir": 2.65, "Ru–Ir": 2.65}, "neighbours": {"Co": "9 Ir at 2.65 to 2.69 Å and 3 Ru at 2.68 Å [cuboctahedron]", "Ru": "9 Ir (2 at 2.65, 6 at 2.67 and 1 at 2.71 Å) and 3 Co at 2.68 Å [cuboctahedron]", "Ir1": "2 Co at 2.65 and 2.68 Å, 8 Ir at 2.67 to 2.72 Å and 2 Ru at 2.67 Å [cuboctahedron]", "Ir2": "7 Ir at 2.65 to 2.70 Å, 3 Ru at 2.67 Å and 2 Co at 2.69 Å [cuboctahedron]", "Ir3": "7 Ir (1 at 2.65, 3 at 2.69 and 3 at 2.72 Å), 2 Ru at 2.65 Å and 3 Co (2 at 2.67 and 1 at 2.68 Å) [cuboctahedron]", "Ir4": "2 Co at 2.65 Å, 8 Ir at 2.67 to 2.72 Å and 2 Ru at 2.67 and 2.71 Å [cuboctahedron]"}, "shortest_distances_of_other_pairs_Å": {"Co–Co": 3.79, "Ru–Ru": 3.79}, "lowest_mixture_of_other_formulas": [{"formula": "RuIr5", "space_group": "Cmmm", "share_of_atoms": 0.75, "formation_energy_eV_per_atom": -0.038, "structure_is_from": "Alexandria"}, {"formula": "Co", "share_of_atoms": 0.167}, {"formula": "RuIr", "space_group": "Pmma", "share_of_atoms": 0.083, "formation_energy_eV_per_atom": -0.052, "structure_is_from": "our own calculations"}], "energy_above_that_mixture_meV_per_atom": 56}, "run_times": {"relaxation_and_ground_state": ["The learned potential PET-OMat, first guess at the structure, which DFT may not use (12 atoms): 7 s on 4 vCPUs (AMD EPYC).", "r²SCAN single point, 5 runs (12 atoms): from 27 s (48 k-points, spin-polarised) to 64 s (240 k-points, spin-polarised, light settings) on 4 vCPUs (Intel Xeon), summing to 3.7 min.", "r²SCAN single point, 12 runs (spin-polarised): from 11 s (12 atoms, 270 k-points, light settings) to 2.5 min (24 atoms, 120 k-points, light settings) on 16 vCPUs, summing to 9.3 min.", "r²SCAN relaxation, 3 runs (spin-polarised): from 18 s (12 atoms, 240 k-points, 5 steps) to 85 s (24 atoms, 120 k-points, 5 steps) on 16 vCPUs, summing to 2.9 min.", "r²SCAN single point with band energies (24 atoms, 270 k-points, bands at 120 k-points, spin-polarised): 72 s on 16 vCPUs (AMD EPYC).", "r²SCAN single point with density of states (24 atoms, 72 k-points, 576-point k-mesh for the density of states, spin-polarised): 52 s on 16 vCPUs (AMD EPYC).", "r²SCAN+SOC single point with density of states (24 atoms, 72 k-points, 576-point k-mesh for the density of states): 2.6 min on 16 vCPUs (AMD EPYC).", "Together these used 4.8 vCPU-hours."]}}